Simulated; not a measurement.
{"material": "monolayer WSSe (S side down) on Pt(111)", "family": "contacts to monolayer semiconductors", "design": {"channel": "S-down-WSSe", "contact": "Pt", "face": null}, "system": "monolayer WSSe (S side down) on Pt(111)", "channel": "WSSe (S side down)", "contact": "Pt", "contact_structure": "fcc", "contact_face": "(111)", "method": "One unstrained sheet on a slab of the contact, relaxed in r²SCAN+rVV10 by our DFT code, with 0.1 eV of Gaussian smearing, from a structure that the learned potential PET-MAD had chosen and relaxed. The free sheet's HSE06 band edges, with spin–orbit shifts from r²SCAN in VASP, are placed by the electrostatic potential at the sheet's innermost atoms. The values are the cells' weighted mean.", "check_against_measurements": {"summary": "Against published spectra of 18 monolayers on clean conductors (such as those of Bruix et al.), hole barriers were 0.20 eV off (root mean square, and 0.64 at worst), and the change from one channel to another 0.13 eV off, while three monolayer transistors' electron barriers (Xing et al. and Liu et al.) were 0.16 to 0.63 eV under the calculated ones. The change from one contact to another is much less sure: in those spectra it was 0.23 eV off, no better than predicting no change (0.20), and in devices, mostly of thicker flakes that were calculated as one sheet, it was 0.34 eV off against 0.42, a gain that rests on one laboratory's series, with only 5 of 14 large calculated changes measured at half their size or more. One more measured contact gave no result, as its relaxation didn't settle. A later comparison, with one spectrum each of MoSSe, WSSe, PtTe₂, phosphorene, arsenene and PbI₂ (such as that of Sakano et al.), was worse: their hole barriers were 0.38 eV off (0.73 for phosphorene), and a change of channel 0.41 eV, against 0.73 for predicting none. Beyond those, only the dichalcogenides of Mo and W, PtSe₂, InSe and GaSe were compared. The other properties, the metallic compounds and most of the other contacts weren't.", "properties": {"electron barrier": {"bar": "missed, with an error of 0.23 eV in a change of contact in spectra, against 0.20 for predicting no change, though it met the bar in devices and, over all the spectra, for a change of channel", "least_change_taken_as_resolved": "0.45 eV"}, "hole barrier": {"bar": "missed, with an error of 0.23 eV in a change of contact in spectra, against 0.20 for predicting no change, though it met the bar in devices and, over all the spectra, for a change of channel", "least_change_taken_as_resolved": "0.45 eV"}}, "failed": {"a barrier's change between two contacts, against spectra": "an error in a change of 0.23 eV, against a bar of 0.40 and 0.20 for predicting no change, though it beat that against devices"}}, "limits": "This is an ideal, clean and static contact to an undoped sheet, unlike a metal that is evaporated straight onto one. The free sheet's edges are moved rigidly, which leaves out the contact's screening of the gap and the mixing of their states. Barriers read from transistors can be far lower. Only pure Fe, Co and Ni have spin, and no charge density wave is looked for, though a contact's free top layer can relax into one. The sheet can shift one thin slab's work function by up to about 0.3 eV.", "notes": ["its edges are moved with the potential at its middle, so once carriers enter a band that lies on one side, the barriers can be off by about 0.3 eV"], "caution": "Some of these results are doubtful; see the notes after them.", "definitions": "The electron barrier is the sheet's conduction edge less the Fermi level, and the hole barrier the Fermi level less its valence edge. The spacing is between the two facing planes of atoms. The work of separation parts the two without letting either relax.", "free_sheet": {"structure": "Janus 2H", "lattice_A": [3.233, 3.233], "ionisation_energy_eV": 5.964, "electron_affinity_eV": 4.034}, "values": {"electron_barrier_eV": 0.846, "hole_barrier_eV": 1.084, "work_function_of_slab_underside_eV": 5.807, "vacuum_level_change_on_adding_sheet_eV": -1.627, "rigid_work_of_separation_J_per_m2": 1.045, "spacing_between_outer_planes_A": 2.386}, "cells": [{"contact_thickness": "4 planes", "contact_strains": [0.0088, 0.0088], "area_A2": 27.16, "weight": 0.5, "values": {"electron_barrier_eV": 0.837, "hole_barrier_eV": 1.093, "work_function_of_slab_underside_eV": 5.815, "vacuum_level_change_on_adding_sheet_eV": -1.652, "rigid_work_of_separation_J_per_m2": 1.037, "spacing_between_outer_planes_A": 2.395}, "largest_force_eV_per_A": 0.033, "structure_from_learned_potential": {"cell_A": [[0.0, 5.6, 0.0], [-4.849, -2.8, 0.0], [0.0, 0.0, 26.403]], "symbols": ["W", "S", "Se", "W", "S", "Se", "W", "S", "Se", "Pt", "Pt", "Pt", "Pt", "Pt", "Pt", "Pt", "Pt", "Pt", "Pt", "Pt", "Pt", "Pt", "Pt", "Pt", "Pt"], "positions_A": [[-3.245, -0.001, 17.714], [-3.191, 1.834, 16.168], [-3.26, 1.874, 19.403], [-0.012, -0.001, 17.669], [-0.011, 1.927, 16.169], [-0.011, 1.848, 19.404], [-1.629, 2.798, 17.714], [-1.682, 4.633, 16.169], [-1.612, 4.674, 19.403], [-0.004, 2.733, 13.845], [-2.484, 1.431, 13.846], [-0.001, -0.001, 13.697], [-2.37, -1.367, 13.846], [-4.041, 1.4, 11.526], [-1.616, 2.8, 11.526], [-4.041, -1.4, 11.526], [-1.616, 0.0, 11.526], [-3.233, 2.8, 9.28], [-0.808, 4.2, 9.28], [-3.233, 0.0, 9.28], [-0.808, 1.4, 9.28], [-2.425, -1.4, 7.0], [0.0, 0.0, 7.0], [-2.425, 1.4, 7.0], [0.0, 2.8, 7.0]]}, "structure_after_dft": {"cell_A": [[0.0, 5.6, 0.0], [-4.849, -2.8, 0.0], [0.0, 0.0, 26.403]], "symbols": ["W", "S", "Se", "W", "S", "Se", "W", "S", "Se", "Pt", "Pt", "Pt", "Pt", "Pt", "Pt", "Pt", "Pt", "Pt", "Pt", "Pt", "Pt", "Pt", "Pt", "Pt", "Pt"], "positions_A": [[-3.239, 0.002, 17.742], [-3.181, 1.833, 16.183], [-3.253, 1.877, 19.428], [-0.005, 0.002, 17.698], [-0.004, 1.936, 16.183], [-0.007, 1.852, 19.428], [-1.622, 2.802, 17.74], [-1.681, 4.636, 16.183], [-1.608, 4.676, 19.428], [-0.005, 2.731, 13.834], [-2.486, 1.438, 13.833], [-0.001, 0.001, 13.652], [-2.365, -1.366, 13.835], [-4.041, 1.4, 11.499], [-1.616, 2.8, 11.499], [-4.041, -1.4, 11.499], [-1.616, 0.0, 11.499], [-3.233, 2.8, 9.276], [-0.808, 4.2, 9.276], [-3.233, 0.0, 9.276], [-0.808, 1.4, 9.276], [-2.425, -1.4, 7.004], [0.0, 0.0, 7.004], [-2.425, 1.4, 7.004], [0.0, 2.8, 7.004]]}}, {"contact_thickness": "5 planes", "contact_strains": [0.0088, 0.0088], "area_A2": 27.16, "weight": 0.5, "values": {"electron_barrier_eV": 0.854, "hole_barrier_eV": 1.076, "work_function_of_slab_underside_eV": 5.8, "vacuum_level_change_on_adding_sheet_eV": -1.603, "rigid_work_of_separation_J_per_m2": 1.054, "spacing_between_outer_planes_A": 2.377}, "largest_force_eV_per_A": 0.038, "structure_from_learned_potential": {"cell_A": [[0.0, 5.6, 0.0], [-4.849, -2.8, 0.0], [0.0, 0.0, 28.669]], "symbols": ["W", "S", "Se", "W", "S", "Se", "W", "S", "Se", "Pt", "Pt", "Pt", "Pt", "Pt", "Pt", "Pt", "Pt", "Pt", "Pt", "Pt", "Pt", "Pt", "Pt", "Pt", "Pt", "Pt", "Pt", "Pt", "Pt"], "positions_A": [[-7.289, 1.401, 19.935], [-7.289, 3.329, 18.435], [-7.288, 3.249, 21.669], [-4.057, 1.401, 19.979], [-4.11, 3.235, 18.434], [-4.04, 3.276, 21.669], [-5.673, 4.201, 19.98], [-5.619, 6.035, 18.434], [-5.688, 6.076, 21.669], [-0.063, 2.832, 16.115], [-2.431, 1.331, 16.115], [0.054, 0.034, 16.117], [-2.428, -1.401, 15.963], [-4.041, 1.4, 13.787], [-1.616, 2.8, 13.787], [-4.041, -1.4, 13.787], [-1.616, 0.0, 13.787], [-3.233, 2.8, 11.531], [-0.808, 4.2, 11.531], [-3.233, 0.0, 11.531], [-0.808, 1.4, 11.531], [-2.425, -1.4, 9.285], [0.0, 0.0, 9.285], [-2.425, 1.4, 9.285], [0.0, 2.8, 9.285], [-1.616, 0.0, 7.0], [-4.041, -1.4, 7.0], [-1.616, 2.8, 7.0], [-4.041, 1.4, 7.0]]}, "structure_after_dft": {"cell_A": [[0.0, 5.6, 0.0], [-4.849, -2.8, 0.0], [0.0, 0.0, 28.669]], "symbols": ["W", "S", "Se", "W", "S", "Se", "W", "S", "Se", "Pt", "Pt", "Pt", "Pt", "Pt", "Pt", "Pt", "Pt", "Pt", "Pt", "Pt", "Pt", "Pt", "Pt", "Pt", "Pt", "Pt", "Pt", "Pt", "Pt"], "positions_A": [[-7.282, 1.405, 19.934], [-7.28, 3.338, 18.418], [-7.283, 3.256, 21.664], [-4.049, 1.405, 19.974], [-4.107, 3.239, 18.417], [-4.036, 3.278, 21.664], [-5.666, 4.205, 19.976], [-5.609, 6.037, 18.418], [-5.679, 6.08, 21.664], [-0.055, 2.836, 16.077], [-2.431, 1.337, 16.079], [0.055, 0.03, 16.078], [-2.426, -1.4, 15.929], [-4.041, 1.4, 13.752], [-1.616, 2.8, 13.752], [-4.041, -1.4, 13.752], [-1.616, 0.0, 13.752], [-3.233, 2.8, 11.538], [-0.808, 4.2, 11.538], [-3.233, 0.0, 11.538], [-0.808, 1.4, 11.538], [-2.425, -1.4, 9.316], [0.0, 0.0, 9.316], [-2.425, 1.4, 9.316], [0.0, 2.8, 9.316], [-1.616, 0.0, 7.04], [-4.041, -1.4, 7.04], [-1.616, 2.8, 7.04], [-4.041, 1.4, 7.04]]}}], "notes_on_the_results": {"notes": ["the sheet is polar, so its ionisation energy and affinity are those of the side that faces the contact; on the free sheet's far side the vacuum level differs from that side's by −0.71 eV, in r²SCAN", "the sheet is chemically bound, by over 1 J/m², so mixed states may lie in its gap, and the barriers only say where the free sheet's edges would lie"]}, "run_times": ["starting structure from the learned potential PET-MAD, 2 runs (25 to 29 atoms): 20 to 21 s each on 16 vCPUs (Intel Xeon).", "r²SCAN+rVV10 relaxation in our DFT code, 2 runs (25 to 29 atoms): 53 to 156 s each on 16 vCPUs (AMD EPYC, Intel Xeon).", "r²SCAN+rVV10 single point in our DFT code, 2 runs (25 to 29 atoms): 126 to 223 s each on 16 vCPUs (Intel Xeon).", "r²SCAN+rVV10 single points on the whole and its two parts in our DFT code, 2 runs (25 to 29 atoms): 45 to 109 s each on 16 vCPUs (AMD EPYC, Intel Xeon)."]}